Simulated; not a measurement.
{"subject": "A step of wet etching: the Si–C bond of Si(OH)₃–CH₂CH₂SiH₃, attacked in water by HF₂⁻, with 3 further water molecules", "context": "The cluster is a free molecule that stands for one site of SiC or SiCO, with no lattice to hold it. The etchant is met in buffered and dilute HF. Clusters and etchants are crossed systematically, so this needn't be a workable etch, and one step's rate isn't a film's etch rate.", "cluster_smiles": "O[Si:1](O)(O)[CH2:2]C[SiH3]", "etchant_smiles": "[F-:3].F", "numbered_atoms": "1 is the centre, 2 leaves it, and 3 or an atom like it attacks. Protons on N, O, S and halogens are free to move, so the names are of the starting forms.", "total_charge": -1, "method": {"search": "A learned potential (OrbMol-v2), with a correction for the solvent that we fitted to DFT, searched at random for the complexes, intermediates and saddles, with protons passing directly or by way of the other molecules. It kept only paths on which the named etchant breaks the named bond, though a water may bind the centre too, and which leave the cluster's other bonds whole. So an attack by another of the molecules, on another bond or on a capping group may be faster. Most of that search ran on a quicker network that we taught to copy the potential, which then refined the lowest. All structures are closed shells, so no path by way of radicals, or of the solid's own electrons and holes, was searched.", "structures_and_vibrations": "B3LYP-D4 in PySCF, in a C-PCM continuum of water with SMD's radii (but at least 2 Å for metals), then converged the lowest candidates, followed each saddle downhill to both its ends by relaxations in short steps, and gave the vibrations, by differences of its forces. Its basis is def2-SVP on H to F, and def2-TZVP on heavier atoms without the main groups' f functions, with diffuse functions on N, chalcogens and halogens. Every structure, vibration and energy here is from DFT or beyond. ", "energies": "Final energies are single points by PySCF, in the def2-TZVPD basis with density fitting, in SMD's continuum of water at 25 °C, with SMD18's radii for Br and I and at least 2 Å for each metal. Elements past Kr have def2's scalar-relativistic core potentials, and there is no other relativity, no spin–orbit coupling and no counterpoise correction. The second continuum is C-PCM, with 1.2 times the van der Waals radii (1.32 Å for H, and at least 2.4 Å for metals) and no surface tensions. The values in a vacuum are on the same structures. There most ions with two or more negative charges don't bind their last electrons, which only the basis holds in. CCSD(T) is a composite estimate of its basis limit in a vacuum, with ωB97M-V's solvation energy added: Hartree–Fock in quadruple zeta, MP2's correlation extrapolated from triple and quadruple zeta (both by PySCF), and Psi4's DLPNO-CCSD(T) less its local MP2 in triple zeta, with its normal cut-offs, but for a tight one on pairs and looser ones on triples. The bases are jun-cc-pV(n+d)Z for H, B to F and Al to Cl, cc-pwCVnZ for the d block, and aug-cc-pwCVnZ less its highest diffuse shell for the heavier p block, with core potentials from Cu on. The d block's outer cores and the heavier p block's d shells are correlated, and other cores are frozen. On 14 small reactions of ours, the local approximation was 0.014 eV (0.6% of their mean size) from canonical CCSD(T) on average, and at most 0.04 eV (3%), and bound every complex a little too weakly.", "charges_and_bond_orders": "Charges, Wiberg's bond orders (both in intrinsic atomic orbitals) and frontier levels are ωB97M-V's in SMD. Atoms are numbered by their lines in that point's own structure, and angles are in degrees.", "free_energies": "A free energy adds to each method's energy the zero-point and thermal terms of a rigid rotor and harmonic oscillator, with Grimme's free-rotor entropy for soft modes, at 1 mol/L. Each state is the lowest arrangement that was found for it, with no symmetry number or entropy of conformers, so values are for one bond. Changes of conformer and of hydrogen bonds, the moves of protons away from an intermediate's centre or within the reactants' and products' complexes, and a metal's uptake of water are all taken to be fast.", "barriers_and_rates": "The barrier is the largest rise in free energy along the path, from the separate reactants, their complex, or any intermediate that is reached before that rise's top. B3LYP-D4, with estimated thermal terms, judges which minima off the path are so reached. But where such a minimum seemed deep enough to raise the barrier, and its way in lay within about 30 kJ/mol of that top, ωB97M-V at 25 °C settles it for all methods. Every method's barrier is along the path that is lowest by ωB97M-V, which needn't be its own lowest. Rates are Eyring's, with no tunnelling or recrossing. The continuum is that of pure water at 25 °C at every temperature, which is a rough stand-in for a hot or concentrated bath, and its own entropy is counted in the energy. Bringing molecules together costs a gas's entropy here, so a barrier from the separate reactants probably grows too fast with temperature, by roughly 15 kJ/mol in 100 K, and these rates give no reliable activation energy."}, "known_errors": "These calculations missed their check against measurements, in every method. On 31 measured rates of molecules in water, ωB97M-V's barriers are 13 kJ/mol (17%) off on average, which is over a hundredfold in rate. It orders 49 of 53 clearly different pairs of molecules' rates rightly, but its differences are about as far off as the measured ones are large. Against 19 etch rates of Si, Ge and their compounds, each taken as one site's barrier, it's 27 kJ/mol (30%) off, and orders only 16 of 21 clear pairs rightly, so it doesn't predict selectivities. Its 22 activation energies are 30 kJ/mol (51%) too low on average. No molecule tested an oxidation, fluoride's attack on Si, or any bond of Si or Ge but Si–O, and nothing tested HfO₂, ZrO₂, a low-k film or any III–V compound but AlN. In our own tests, three new searches in place of the one, with an earlier and less thorough way of following them up, moved 102 barriers by 4 kJ/mol (6%) on average, 13 of them by over 10, and by at most 26. Converging and vibrating the structures again in a triple-zeta basis on every atom moved 21 smaller cases' barriers by 1.2 kJ/mol (1.4%) on average, and by at most 4. The forces leave out the grid's response. Adding it, on a finer grid, moved 34 structures' free energies by 0.3 kJ/mol on average (0.4% of a typical barrier), and by at most 3.", "separate_reactants": {"about": "The zero of every level is the cluster alone at 1 mol/L, and the etchant together with its waters at 1 mol/L, each in the continuum. The etchant's waters are arranged as in a further search, for forms with fewer hydrogen bonds, whose softer vibrations lower the free energy. ", "cluster": {"centre": "Si2", "centre's_charge": 1.86, "centre's_neighbours": [{"atoms": "Si2–C5", "group": "CH₂(C), which leaves", "length_ang": 1.851, "bond_order": 0.76, "charge": -0.75}, {"atoms": "Si2–O1", "group": "OH", "length_ang": 1.649, "bond_order": 0.75, "charge": -0.91, "hydrogen_bonds_accepted": 0, "angle_from_the_leaving_atom": 113}, {"atoms": "Si2–O3", "group": "OH", "length_ang": 1.65, "bond_order": 0.74, "charge": -0.92, "hydrogen_bonds_accepted": 0, "angle_from_the_leaving_atom": 114}, {"atoms": "Si2–O4", "group": "OH", "length_ang": 1.65, "bond_order": 0.75, "charge": -0.92, "hydrogen_bonds_accepted": 0, "angle_from_the_leaving_atom": 106}], "highest_filled_eV": -9.964, "lowest_empty_eV": 0.711}, "etchant_with_its_waters": {"molecules": "HF₂⁻ + 3 H₂O", "highest_filled_eV": -11.33, "imaginary_modes_counted_as_real_per_cm": ["52i"]}}, "mechanism": "direct: no adduct of the new group was found to lie on the path", "lowest_path_found": [{"point": "the reactants' complex", "molecules": "Si₂C₂H₁₀O₃ + HF₂⁻ + 3 H₂O", "free_energy_at_25_C_kJ_per_mol": {"ωB97M-V": 18.7, "PBE0-D3(BJ)": 12.5, "r²SCAN-D4": 6.5, "LC-ωPBE-D3(BJ)": 23.5, "ωB97M-V in C-PCM": 11.6}, "energy_without_thermal_terms_by_ωB97M-V_kJ_per_mol": -61.3, "centre": "Si2", "centre's_charge": 1.83, "centre's_neighbours": [{"atoms": "Si2–C5", "group": "CH₂(C), which leaves", "length_ang": 1.856, "bond_order": 0.76, "charge": -0.74}, {"atoms": "Si2–O1", "group": "OH", "length_ang": 1.647, "bond_order": 0.76, "charge": -0.95, "hydrogen_bonds_accepted": 0, "angle_from_the_leaving_atom": 110}, {"atoms": "Si2–O3", "group": "OH", "length_ang": 1.66, "bond_order": 0.72, "charge": -0.91, "hydrogen_bonds_accepted": 1, "angle_from_the_leaving_atom": 112}, {"atoms": "Si2–O4", "group": "OH", "length_ang": 1.638, "bond_order": 0.78, "charge": -0.94, "hydrogen_bonds_accepted": 0, "angle_from_the_leaving_atom": 108}]}, {"point": "saddle 1", "what": "Between the two ends of its descents, Si2–F8 forms, Si2–C5 breaks and H23 moves from F8 to C5.", "unstable_mode_per_cm": "1098i", "that_mode_mostly_changes": ["C5–H23"], "free_energy_at_25_C_kJ_per_mol": {"ωB97M-V": 167.5, "PBE0-D3(BJ)": 169.1, "r²SCAN-D4": 149.4, "LC-ωPBE-D3(BJ)": 176.2, "ωB97M-V in C-PCM": 169.4}, "energy_without_thermal_terms_by_ωB97M-V_kJ_per_mol": 91.9, "centre": "Si2", "centre's_charge": 1.86, "centre's_neighbours": [{"atoms": "Si2–C5", "group": "CH₃(C), which leaves", "length_ang": 2.098, "bond_order": 0.41, "charge": -0.7}, {"atoms": "Si2–O1", "group": "OH", "length_ang": 1.72, "bond_order": 0.59, "charge": -0.9, "hydrogen_bonds_accepted": 1, "angle_from_the_leaving_atom": 90}, {"atoms": "Si2–O3", "group": "OH", "length_ang": 1.683, "bond_order": 0.7, "charge": -0.92, "hydrogen_bonds_accepted": 0, "angle_from_the_leaving_atom": 113}, {"atoms": "Si2–O4", "group": "OH", "length_ang": 1.664, "bond_order": 0.74, "charge": -0.92, "hydrogen_bonds_accepted": 0, "angle_from_the_leaving_atom": 127}, {"atoms": "Si2–F8", "group": "F", "length_ang": 1.727, "bond_order": 0.49, "charge": -0.65, "hydrogen_bonds_accepted": 0, "angle_from_the_leaving_atom": 84}], "other_changing_bonds": [{"atoms": "C5–H23", "length_ang": 1.37, "bond_order": 0.41}, {"atoms": "F8–H23", "length_ang": 2.384, "bond_order": 0}]}, {"point": "the products' complex", "molecules": "SiH₃O₃F + SiC₂H₈ + F⁻ + 3 H₂O", "free_energy_at_25_C_kJ_per_mol": {"ωB97M-V": -86.1, "PBE0-D3(BJ)": -84.4, "r²SCAN-D4": -100.7, "LC-ωPBE-D3(BJ)": -76.3, "ωB97M-V in C-PCM": -89.4}, "energy_without_thermal_terms_by_ωB97M-V_kJ_per_mol": -166.6, "centre": "Si2", "centre's_charge": 1.98, "centre's_neighbours": [{"atoms": "Si2–C5", "group": "CH₃(C), which leaves", "length_ang": 4.627, "bond_order": 0, "charge": -0.47}, {"atoms": "Si2–O1", "group": "OH", "length_ang": 1.624, "bond_order": 0.78, "charge": -0.95, "hydrogen_bonds_accepted": 0}, {"atoms": "Si2–O3", "group": "OH", "length_ang": 1.623, "bond_order": 0.78, "charge": -0.95, "hydrogen_bonds_accepted": 0}, {"atoms": "Si2–O4", "group": "OH", "length_ang": 1.618, "bond_order": 0.8, "charge": -0.96, "hydrogen_bonds_accepted": 0}, {"atoms": "Si2–F9", "group": "F", "length_ang": 1.617, "bond_order": 0.6, "charge": -0.6, "hydrogen_bonds_accepted": 0}]}], "barrier": {"at_25_C_kJ_per_mol": {"ωB97M-V": 167.5, "PBE0-D3(BJ)": 169.1, "r²SCAN-D4": 149.4, "LC-ωPBE-D3(BJ)": 176.2, "ωB97M-V in C-PCM": 169.4}, "range_over_the_methods_kJ_per_mol": 26.8, "that_range_as_percent_of_ωB97M-V's_barrier": 16, "by_ωB97M-V_it_runs": "from the separate reactants to saddle 1", "its_parts_by_ωB97M-V_kJ_per_mol": {"energy_in_a_vacuum": 61.6, "the_continuum": 30.3, "zero_point_energy": 10.1, "thermal_enthalpy": -7.0, "minus_T_times_entropy": 72.6}, "the_same_rise_by_the_structures'_B3LYP-D4_kJ_per_mol": 192.0}, "rates": [{"celsius": 25, "barrier_by_ωB97M-V_kJ_per_mol": 167.5, "log10_of_the_rate_per_second_with_1_mol_per_L_of_etchant": {"ωB97M-V": -16.6, "PBE0-D3(BJ)": -16.8, "r²SCAN-D4": -13.4, "LC-ωPBE-D3(BJ)": -18.1, "ωB97M-V in C-PCM": -16.9}, "log10_of_the_dilute_rate_constant_from_the_separate_reactants_by_ωB97M-V_L_per_mol_s": -16.6}, {"celsius": 80, "barrier_by_ωB97M-V_kJ_per_mol": 180.1, "log10_of_the_rate_per_second_with_1_mol_per_L_of_etchant": {"ωB97M-V": -13.8, "PBE0-D3(BJ)": -14.0, "r²SCAN-D4": -11.1, "LC-ωPBE-D3(BJ)": -15.1, "ωB97M-V in C-PCM": -14.1}}], "another_path": {"mechanism": "dissociative: the bond breaks before the new group binds", "points": ["the reactants' complex", {"point": "saddle 2", "what": "Between the two ends of its descents, Si2–C5 breaks, H15 moves from O4 to F9, H23 moves from F9 to O10 and H25 moves from O10 to C5.", "unstable_mode_per_cm": "699i", "that_mode_mostly_changes": ["O10–H25", "C5–H25"], "free_energy_at_25_C_kJ_per_mol": {"ωB97M-V": 194.9, "PBE0-D3(BJ)": 182.5, "r²SCAN-D4": 163.2, "LC-ωPBE-D3(BJ)": 194.5, "ωB97M-V in C-PCM": 201.4}, "energy_without_thermal_terms_by_ωB97M-V_kJ_per_mol": 123.3, "centre": "Si2", "centre's_charge": 1.91, "centre's_neighbours": [{"atoms": "Si2–C5", "group": "CH₃(C), which leaves", "length_ang": 2.055, "bond_order": 0.39, "charge": -0.7}, {"atoms": "Si2–O1", "group": "OH", "length_ang": 1.603, "bond_order": 0.85, "charge": -0.93, "hydrogen_bonds_accepted": 0, "angle_from_the_leaving_atom": 107}, {"atoms": "Si2–O3", "group": "OH", "length_ang": 1.627, "bond_order": 0.78, "charge": -0.9, "hydrogen_bonds_accepted": 0, "angle_from_the_leaving_atom": 102}, {"atoms": "Si2–O4", "group": "OH", "length_ang": 1.6, "bond_order": 0.86, "charge": -0.94, "hydrogen_bonds_accepted": 0, "angle_from_the_leaving_atom": 109}], "other_changing_bonds": [{"atoms": "O4–H15", "length_ang": 1.033, "bond_order": 0.63}, {"atoms": "C5–H25", "length_ang": 1.258, "bond_order": 0.54}, {"atoms": "F9–H15", "length_ang": 1.424, "bond_order": 0.2}, {"atoms": "O10–H25", "length_ang": 1.473, "bond_order": 0.22}]}, {"point": "intermediate 1", "what": "an intermediate with the bond broken and nothing in its place", "molecules": "SiH₂O₃ + SiC₂H₈ + HF + F⁻ + 3 H₂O", "free_energy_at_25_C_kJ_per_mol": {"ωB97M-V": 126.5, "PBE0-D3(BJ)": 115.1, "r²SCAN-D4": 100.1, "LC-ωPBE-D3(BJ)": 131.4, "ωB97M-V in C-PCM": 124.1}, "energy_without_thermal_terms_by_ωB97M-V_kJ_per_mol": 59.9, "centre": "Si2", "centre's_charge": 1.87, "centre's_neighbours": [{"atoms": "Si2–C5", "group": "CH₃(C), which leaves", "length_ang": 4.262, "bond_order": 0, "charge": -0.47}, {"atoms": "Si2–O1", "group": "O", "length_ang": 1.557, "bond_order": 1.06, "charge": -1.01, "hydrogen_bonds_accepted": 1, "angle_from_the_leaving_atom": 85}, {"atoms": "Si2–O3", "group": "OH", "length_ang": 1.61, "bond_order": 0.81, "charge": -0.91, "hydrogen_bonds_accepted": 1, "angle_from_the_leaving_atom": 138}, {"atoms": "Si2–O4", "group": "OH", "length_ang": 1.592, "bond_order": 0.88, "charge": -0.94, "hydrogen_bonds_accepted": 0, "angle_from_the_leaving_atom": 70}]}, {"point": "saddle 3", "what": "Between the two ends of its descents, Si2–F8 forms and H13 moves from F8 to F9.", "unstable_mode_per_cm": "29i", "that_mode_mostly_changes": ["Si2–F8"], "free_energy_at_25_C_kJ_per_mol": {"ωB97M-V": 140.1, "PBE0-D3(BJ)": 133.4, "r²SCAN-D4": 117.2, "LC-ωPBE-D3(BJ)": 149.6, "ωB97M-V in C-PCM": 142.5}, "energy_without_thermal_terms_by_ωB97M-V_kJ_per_mol": 65.2, "centre": "Si2", "centre's_charge": 1.84, "centre's_neighbours": [{"atoms": "Si2–C5", "group": "CH₃(C), which leaves", "length_ang": 4.226, "bond_order": 0, "charge": -0.47}, {"atoms": "Si2–O1", "group": "O", "length_ang": 1.543, "bond_order": 1.19, "charge": -1.1, "hydrogen_bonds_accepted": 1, "angle_from_the_leaving_atom": 143}, {"atoms": "Si2–O3", "group": "OH", "length_ang": 1.609, "bond_order": 0.81, "charge": -0.92, "hydrogen_bonds_accepted": 0, "angle_from_the_leaving_atom": 69}, {"atoms": "Si2–O4", "group": "OH", "length_ang": 1.607, "bond_order": 0.82, "charge": -0.92, "hydrogen_bonds_accepted": 0, "angle_from_the_leaving_atom": 74}, {"atoms": "Si2–F8", "group": "FH", "length_ang": 3.238, "bond_order": 0, "charge": -0.61, "hydrogen_bonds_accepted": 1, "angle_from_the_leaving_atom": 126}], "other_changing_bonds": [{"atoms": "F8–H13", "length_ang": 1.098, "bond_order": 0.45}, {"atoms": "F9–H13", "length_ang": 1.192, "bond_order": 0.37}]}, "the products' complex"], "barrier_at_25_C_kJ_per_mol": {"ωB97M-V": 194.9, "PBE0-D3(BJ)": 182.5, "r²SCAN-D4": 163.2, "LC-ωPBE-D3(BJ)": 194.5, "ωB97M-V in C-PCM": 201.4}}, "net_reaction": {"about": "That bond's reaction with the neutral reagent, between separate molecules in the continuum with no explicit water, each at 1 mol/L but for water, which is pure. Against eight measured equilibria, ωB97M-V's net reactions are 28 kJ/mol (109%) too favourable for the four in which HF replaces a borate's OH, and 6 (47%) off on average for the rest. Against the NBS tables (Wagman et al., J. Phys. Chem. Ref. Data 11, Suppl. 2, 1982), ωB97M-V in SMD hydrates a lone HF 14 kJ/mol (43%) too weakly, and a water 4 kJ/mol (16%) too strongly, which by itself makes the side with HF too high.", "smiles": "F + O[Si](O)(O)CC[SiH3] >> CC[SiH3] + O[Si](O)(O)F", "free_energy_at_25_C_kJ_per_mol": {"ωB97M-V": -142.5, "PBE0-D3(BJ)": -135.5, "r²SCAN-D4": -149.1, "LC-ωPBE-D3(BJ)": -135.8, "CCSD(T)": -144.1, "ωB97M-V in C-PCM": -146.5}, "energy_without_thermal_terms_by_ωB97M-V_kJ_per_mol": -135.1}, "other_saddles_or_held_points": {"about": "These are the structures' own B3LYP-D4 energies, with no thermal terms, above the reactants' complex. None is on the paths above.", "list": [{"between": ["the reactants' complex", "an adduct"], "is_a_saddle": true, "energy_kJ_per_mol": 66.2, "changing_bonds_ang": ["Si–F 2.26"]}, {"between": ["the products' complex", "an adduct"], "is_a_saddle": true, "energy_kJ_per_mol": 181.6, "changing_bonds_ang": ["Si–C 2.13", "C–H 1.36", "F–H 1.21"]}, {"between": ["the reactants' complex", "an intermediate with the bond broken and nothing in its place"], "is_a_saddle": true, "energy_kJ_per_mol": 189.6, "changing_bonds_ang": ["Si–C 2.06", "O–H 1.12", "O–H 1.02", "C–H 1.26", "F–H 1.24", "F–H 1.46", "O–H 1.47"]}]}, "starts_in_the_search": 7090, "doubts": ["Some of these results are doubtful; see the notes after them."], "series": ["Si(OH)₃ bound to a bridging C, in which what changes is the group that leaves", "Si(OH)₃–CH₂CH₂SiH₃ with each etchant"], "structures_ang": {"the separate cluster": ["O -1.854 1.642 1.897", "Si -0.856 1.400 0.607", "O 0.334 2.491 0.941", "O -1.606 1.749 -0.821", "C -0.248 -0.343 0.462", "C 0.759 -0.572 -0.691", "Si 1.381 -2.340 -0.791", "H -2.669 1.120 1.948", "H 1.064 2.581 0.310", "H -1.974 2.636 -0.953", "H -1.127 -1.002 0.342", "H 0.203 -0.617 1.432", "H 1.636 0.091 -0.582", "H 0.302 -0.316 -1.662", "H 0.245 -3.281 -0.992", "H 2.072 -2.723 0.470", "H 2.336 -2.516 -1.918"], "the reactants' complex": ["O -0.662 -0.308 -1.414", "Si -0.477 0.834 -0.242", "O 1.045 0.696 0.403", "O -0.607 2.335 -0.888", "C -1.792 0.649 1.056", "C -1.724 -0.701 1.808", "Si -3.060 -0.902 3.107", "F 1.173 -2.199 -1.665", "F 2.957 -1.228 -2.762", "O 3.005 1.241 -1.531", "O 1.746 -1.865 0.914", "O 1.245 2.900 -2.794", "H 0.017 -1.020 -1.522", "H 3.049 0.384 -2.005", "H 0.022 2.578 -1.617", "H -1.702 1.491 1.765", "H -2.776 0.769 0.569", "H -0.746 -0.820 2.307", "H -1.806 -1.545 1.101", "H -4.411 -0.820 2.488", "H -2.965 0.177 4.129", "H -2.950 -2.211 3.806", "H 2.143 -1.688 -2.271", "H 2.389 1.069 -0.784", "H 1.952 2.300 -2.439", "H 1.542 -2.132 -0.016", "H 1.066 -2.293 1.456", "H 1.322 -0.213 0.694", "H 1.001 2.522 -3.653"], "saddle 1": ["O -1.718 1.153 0.023", "Si -1.285 0.088 -1.255", "O -2.888 -0.332 -1.546", "O -0.589 1.349 -2.089", "C -0.358 -1.185 0.131", "C -0.027 -0.853 1.598", "Si -0.562 -2.177 2.814", "F -0.747 -1.079 -2.408", "F 1.717 -0.140 -0.863", "O 1.779 0.561 -3.473", "O -0.017 3.024 1.100", "O 2.529 1.885 0.690", "H -2.333 0.794 0.677", "H 1.914 0.289 -2.538", "H 0.061 1.091 -2.770", "H 0.162 -2.096 -0.210", "H -1.412 -1.527 0.066", "H -0.500 0.094 1.900", "H 1.059 -0.700 1.713", "H -2.036 -2.376 2.749", "H -0.202 -1.802 4.208", "H 0.085 -3.481 2.503", "H 0.617 -0.497 -0.541", "H 2.354 1.331 -3.596", "H 2.863 1.492 1.510", "H 0.881 2.644 0.987", "H -0.620 2.347 0.712", "H -2.994 -1.015 -2.224", "H 2.268 1.116 0.131"], "the products' complex": ["O -2.260 1.457 1.091", "Si -1.077 1.227 2.179", "O -0.413 -0.249 2.057", "O 0.023 2.413 2.234", "C 0.747 -1.172 -1.333", "C 0.150 -2.459 -0.745", "Si -1.713 -2.589 -0.919", "F 2.150 2.124 0.927", "F -1.871 1.288 3.585", "O 2.238 -0.322 1.755", "O 1.132 2.475 -1.429", "O -1.486 1.746 -1.442", "H -1.989 1.553 0.133", "H 0.578 -0.337 1.972", "H 0.891 2.326 1.715", "H 1.845 -1.156 -1.235", "H 0.509 -1.066 -2.405", "H 0.591 -3.348 -1.229", "H 0.398 -2.541 0.328", "H -2.223 -3.837 -0.290", "H -2.402 -1.436 -0.280", "H -2.106 -2.606 -2.355", "H 0.357 -0.281 -0.819", "H 2.475 -0.915 1.026", "H 2.314 0.601 1.380", "H 1.557 2.319 -0.537", "H 1.625 1.914 -2.046", "H -1.519 0.879 -1.872", "H -0.522 1.993 -1.443"], "saddle 2": ["O 1.799 -0.199 1.352", "Si 1.526 0.191 -0.178", "O 2.704 -0.502 -1.062", "O 1.359 1.720 -0.618", "C -0.136 -0.858 -0.780", "C -0.499 -0.503 -2.231", "Si -1.178 -1.949 -3.225", "F 0.082 0.333 3.095", "F -0.252 3.239 0.445", "O -1.263 0.922 0.921", "O -0.948 -2.130 2.922", "O 0.623 3.016 3.000", "H 1.137 0.014 2.095", "H 2.897 -0.153 -1.945", "H 0.700 2.389 -0.186", "H 0.585 -1.694 -0.686", "H -0.978 -1.359 -0.258", "H -1.250 0.304 -2.228", "H 0.373 -0.105 -2.775", "H -2.402 -2.488 -2.577", "H -0.171 -3.040 -3.298", "H -1.513 -1.511 -4.604", "H -1.013 1.875 0.748", "H -0.913 0.727 1.830", "H -0.492 0.019 0.048", "H -0.570 -1.224 3.023", "H -0.979 -2.271 1.964", "H 0.450 2.058 3.128", "H 0.323 3.181 2.077"], "intermediate 1": ["O -0.759 0.376 2.623", "Si -0.213 -0.398 1.388", "O 1.259 -1.042 1.484", "O -1.239 -1.109 0.399", "C -2.243 2.554 -0.921", "C -1.342 1.627 -1.750", "Si 0.367 1.412 -1.060", "F 0.433 1.116 4.522", "F -0.477 -2.643 -1.334", "O 1.937 -2.704 -0.395", "O -0.490 -1.533 -3.729", "O 2.742 -0.300 3.839", "H -0.109 0.786 3.658", "H 1.043 -2.787 -0.833", "H -0.932 -1.772 -0.349", "H -2.403 2.154 0.094", "H -1.806 3.560 -0.818", "H -1.215 2.015 -2.777", "H -1.789 0.624 -1.854", "H 1.154 2.658 -0.921", "H 0.215 1.023 0.429", "H 1.166 0.316 -1.644", "H -3.231 2.665 -1.395", "H 2.144 -3.588 -0.055", "H 2.009 0.236 4.202", "H 0.296 -0.968 -3.761", "H -0.468 -1.939 -2.825", "H 1.578 -1.704 0.781", "H 2.372 -0.635 2.999"], "saddle 3": ["O 1.436 -1.459 2.308", "Si 0.695 -0.671 1.207", "O -0.832 -1.023 0.843", "O 1.204 0.782 0.749", "C 0.042 -0.504 -2.965", "C 1.513 -0.240 -2.609", "Si 2.259 -1.485 -1.445", "F -0.853 1.105 3.427", "F -2.851 1.661 2.456", "O 0.006 -1.198 4.659", "O -0.308 2.330 -0.733", "O -2.477 0.878 0.027", "H -1.815 1.368 2.968", "H 0.573 -1.411 3.880", "H -2.741 1.215 0.930", "H -0.091 -1.492 -3.434", "H -0.332 0.254 -3.671", "H 1.638 0.759 -2.159", "H 2.142 -0.248 -3.517", "H 3.580 -1.107 -0.898", "H 1.354 -1.626 -0.222", "H 2.272 -2.871 -1.970", "H -0.601 -0.472 -2.071", "H -0.419 -0.364 4.372", "H -1.179 1.883 -0.600", "H -0.113 2.234 -1.678", "H 0.646 1.373 0.151", "H -1.452 -0.343 0.448", "H -3.293 0.668 -0.451"]}, "notes_on_the_results": {"doubts": ["For saddle 3: the surface is so flat that the vibrations don't confirm it as a saddle."]}, "run_times": ["search by a learned potential (OrbMol-v2) plus a model of solvation (29 atoms): 696 s on 32 vCPUs (Intel Xeon).", "convergence of saddles, with the descents to their ends, by B3LYP-D4 in C-PCM water, in PySCF, 5 runs (29 atoms): 681 to 1,452 s each on 8 vCPUs (AMD EPYC).", "relaxation of the lowest candidates by B3LYP-D4 in C-PCM water, in PySCF, 3 runs (29 atoms): 430 to 519 s each on 8 vCPUs (AMD EPYC).", "vibrations by B3LYP-D4 in C-PCM water, in PySCF, 6 runs (29 atoms): 517 to 732 s each on 32 vCPUs (AMD EPYC).", "def2-TZVPD single points in PySCF, in four functionals in SMD water, and in ωB97M-V also in C-PCM and a vacuum, 12 runs (2 to 29 atoms): 11 to 1,467 s each on 4 vCPUs (AMD EPYC, Intel Xeon).", "search by a learned potential (OrbMol-v2) plus a model of solvation, 3 runs (11 to 17 atoms): 21 to 333 s each on 16 vCPUs (AMD EPYC).", "relaxation of the lowest candidates by B3LYP-D4 in C-PCM water, in PySCF, 5 runs (2 to 17 atoms): 12 to 257 s each on 4 vCPUs (AMD EPYC).", "vibrations by B3LYP-D4 in C-PCM water, in PySCF (17 atoms): 148 s on 16 vCPUs (AMD EPYC).", "vibrations by B3LYP-D4 in C-PCM water, in PySCF, 4 runs (2 to 12 atoms): 7 to 189 s each on 4 vCPUs (AMD EPYC).", "search by a learned potential (OrbMol-v2) plus a model of solvation, 2 runs (2 to 8 atoms): 11 to 142 s each on 4 vCPUs (AMD EPYC)."]}